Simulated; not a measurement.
{"formula": "Hf3FeRu2", "space_group": "P4/mmm", "property": "plasma frequency and Fermi velocity", "method": {"name": "r²SCAN", "program": "The DFT code and BoltzTraP2 26.3.1", "known_error": "In our tests on 28 metals, its plasma frequencies missed the measured ones by 13% in the median and were mostly too high, most of all in the magnets Fe and FeSn, at 1.7 and 2.6 times the measured."}, "notes": ["BoltzTraP2 interpolated the bands from 1764 irreducible k-points. The sums over the Fermi surface are at 300 K, without spin–orbit coupling. The plasma frequency is Drude's, unscreened. All electrons are taken to have one mean free path λ, which isn't calculated. Correlations that make electrons heavier are left out.", "These are the figures of the magnetic order that is given, and can change much with that order.", "The remaining notes are on the crystal's structure and ground state.", "r²SCAN puts the magnetic metals Cr, Fe and Co too low in energy beside many of their compounds, so one that has been made can seem unstable, most of all where that element is among its competing phases.", "r²SCAN can give a metal moments that are too large, or that the real one lacks, and can choose the wrong order."], "structure": {"cell": {"a": 3.208, "c": 9.575}, "sites": [["Hf", "1a", 0, 0, 0], ["Hf", "2g", 0, 0, 0.3393], ["Fe", "1d", 0.5, 0.5, 0.5], ["Ru", "2h", 0.5, 0.5, 0.1685]], "relaxed_in": "r²SCAN", "starting_structure": "a calculated one from the Alexandria database"}, "values": {"plasma_frequency_eV": 3.4, "rms_fermi_velocity_1e5_m_per_s": 5.55, "resistivity_times_mean_free_path_1e-16_ohm_m2": 25.3, "lowest_plasma_frequency_eV": 2.61, "highest_plasma_frequency_eV": 3.74, "resistivity_times_mean_free_path_along_best_axis_1e-16_ohm_m2": 20.7, "resistivity_times_mean_free_path_along_worst_axis_1e-16_ohm_m2": 45.7}, "ground_state": {"method": "r²SCAN", "program": "dft", "energy_above_hull_meV_per_atom": 21, "magnetic_order": "antiferromagnetic"}, "notes_on_the_results": {"notes": ["The plasma frequency is 3.74 eV in the ab plane and 2.61 along c, with a root mean square of 3.40. On their own k-mesh, these sums have 0.24 states per eV and atom at the Fermi level.", "The resistivity times λ is 20.7 × 10⁻¹⁶ Ω m² in the ab plane and 45.7 along c, with a harmonic mean of 25.3."]}, "run_times": {"this_property": ["r²SCAN single point with band energies, 13 runs (12 atoms, 484 k-points, spin-polarised): from 29 s (bands at 57 k-points) to 78 s (bands at 320 k-points) on 16 vCPUs (AMD EPYC), summing to 14 min.", "BoltzTraP2, band interpolation and Boltzmann transport, 5 runs (12 atoms, 18 bands): from 9 s (57 irreducible k-points) to 29 s (1,764 irreducible k-points) on 4 vCPUs (Intel Xeon), summing to 81 s.", "Together these used 3.7 vCPU-hours."]}}